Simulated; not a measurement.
{"formula": "YGaSe2", "space_group": "R-3m", "property": "band gap", "method": {"name": "HSE06, without phonons or spin–orbit coupling, but for the values that name the coupling", "program": "dft", "known_error": "In our tests on 27 semiconductors to which it gave under 1 eV, HSE06 missed the measured gap by 0.2 eV on average."}, "notes": ["Coordinates of k are in the reciprocal axes of the conventional cell."], "values": {"band_gap_eV": 0.88, "gap_type": "indirect", "valence_top_at": "zone-boundary point k = (0, 0, 1.5)", "conduction_bottom_at": "zone-boundary point k = (0, 0.5, 1)", "least_direct_gap_eV": 1.86, "least_direct_gap_at": "zone-boundary point k = (0, 0, 1.5)", "band_gap_with_spin_orbit_eV": 0.86}, "structure": {"cell": {"a": 4.09, "c": 21.554}, "sites": [["Y", "3a", 0, 0, 0], ["Ga", "3b", 0, 0, 0.5], ["Se", "6c", 0, 0, 0.2579]], "relaxed_in": "r²SCAN+rVV10", "starting_structure": "a calculated one from the Alexandria database"}, "ground_state": {"method": "r²SCAN+rVV10", "program": "dft", "energy_above_hull_meV_per_atom": 130, "band_gap_eV": 0.59, "magnetic_order": "none"}, "notes_on_the_results": {"notes": ["The gap with spin–orbit coupling is HSE06's, less the 0.02 eV that the coupling takes from the gap in r²SCAN on this structure."]}, "run_times": {"this_property": ["HSE06 single point with band energies (4 atoms, 196 k-points, bands at 2 k-points): 16 s on 16 vCPUs (AMD EPYC).", "r²SCAN single point, 2 runs (4 atoms): 4 s (108 k-points) and 7 s (392 k-points) on 4 vCPUs (AMD EPYC).", "r²SCAN single point with band energies, 3 runs (4 atoms, 256 k-points): from 5 s (bands at 12 k-points) to 8 s (bands at 150 k-points) on 4 vCPUs (AMD EPYC), summing to 20 s.", "r²SCAN+SOC single point with band energies (4 atoms, 196 k-points, with a search for the band edges over many further k-points): 5 s on 16 vCPUs (AMD EPYC).", "Together these used 7.7 vCPU-minutes.", "Of these, the runs added for a study of the band edges with spin–orbit coupling (methods run: r²SCAN, r²SCAN+SOC) used 3.4 vCPU-minutes.", "A calculation may also rest on runs that weren't added for it."]}}